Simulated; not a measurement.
{"formula": "Pt3AgB", "space_group": "P-6m2", "property": "optical response and colour of a metal", "method": {"name": "r²SCAN", "program": "dft", "known_error": "In our tests on 21 metals, its reflectance near 633 nm missed the measured one by 4 percentage points in the median, but by 19 to 28 in copper, TiN and AuAl₂, and in an earlier test by 38 in VN."}, "notes": ["The spectrum is that of independent particles, without local fields or spin–orbit coupling. The free electrons' damping isn't calculated, but taken as 0.1 eV. The transitions between bands are smeared by 0.1 eV, and their lifetimes, which would smooth peaks and dips, are left out.", "A reflectance is a flat surface's at normal incidence, and the colour is that of its mirror reflection in daylight. They and ε are means over polarisations. The film is free-standing and has that mean ε, and the sunlight is AM1.5G. The sphere is far smaller than the wavelength, and a value for a range is a mean over photon energy. The dip is the lowest clear local minimum from 390 to 750 nm, and its place is only rough.", "r²SCAN puts the filled d bands of Ag too high, so any transitions from them begin too low, in a true metal by some tenths of an eV.", "The lowest plasmon is taken as the first energy at which ε₁ rises through zero with an ε₂ under 2, or under 5 if that zero is sharp. The strongest peak of energy loss can lie far higher. Over 8 eV ε₁ often grazes zero, so the plasmon can be many eV wide, and another zero could have counted. Its energy hasn't been tested against measurement."], "caution": "The crystal's structure or ground state is in some doubt; see the notes after the results.", "structure": {"cell": {"a": 5.483, "c": 2.8}, "sites": [["Pt", "3j", 0.5045, 0.4955, 0], ["Ag", "1b", 0, 0, 0.5], ["B", "1d", "1/3", "2/3", 0.5]], "relaxed_in": "r²SCAN", "starting_structure": "a calculated one from the Alexandria database"}, "values": {"unscreened_plasma_energy_of_free_electrons_eV": 6.2, "least_unscreened_plasma_energy_over_polarisations_eV": 5.29, "polarisation_of_plasmon_and_onset": "along c", "lowest_plasmon_eV": 15.87, "interband_onset_eV": null, "reflectance_percent": {"450 nm": 48, "550 nm": 59, "633 nm": 64, "650 nm": 65}, "permittivity_at_633_nm": {"ε1": -9.4, "ε2": 19}, "dip_in_reflectance": {"wavelength_nm": 430, "reflectance_percent": 47}, "interband_ε2": {"0.5 eV": 16, "0.75 eV": 20, "1 eV": 27, "1.25 eV": 25, "1.5 eV": 33, "2 eV": 18, "3 eV": 12, "5 eV": 6.8}, "plasmonic_quality_−ε1/ε2_at_633_nm": 0.49, "colour_CIELAB": {"L*": 81, "a*": 0, "b*": 10, "C*": 10}, "sunlight_absorbed_by_an_opaque_piece_percent": 36, "daylight_through_a_10_nm_film_percent": 27, "width_of_hyperbolic_range_eV": 0.0, "absorption_of_a_small_sphere_in_water_um2_per_um3": {"400 to 700 nm": 19, "700 to 1350 nm": 4.4}, "mean_interband_ε2_from_800_to_2500_nm": 24}, "ground_state": {"method": "r²SCAN", "program": "dft", "energy_above_hull_meV_per_atom": 12, "magnetic_order": "none"}, "notes_on_the_results": {"notes": ["The free electrons' plasma energy is 6.20 eV (5.3 across c and 7.7 along c). The plasmon is given for light polarised along c, where the crystal conducts best. That polarisation's ε₁ first rises through zero at 2.74 eV, but with an ε₂ of 10 that is too damped to count as a plasmon. The lowest zero that is sharp, or has little loss, is the plasmon at 15.87 eV.", "Up to 8 eV, the mean ε₂ of the transitions between bands has a local peak of 33 at 1.5 eV. For light polarised along c, the ε₂ of the transitions between bands is already over 1 at 0.3 eV, the lowest energy that is looked at, so no onset is given. A clear window, in which it stays under 1 just above the plasmon, is looked for only where the plasmon lies under 5 eV.", "The absorption of a small sphere of it in water has no strong, clear peak between 0.5 and 5 eV, but rises to 57 μm² per μm³ by 5 eV. The sphere's plasmon needs ε₁ near −3.5 and a small ε₂.", "From 4.17 eV to 6.14 eV, ε₁ is negative for one polarisation and positive for another, and that is the widest of several such stretches. But to count as hyperbolic it has to be larger in size than ε₂ in both, and no such range is 0.05 eV wide. Within that stretch it comes nearest at 4.87 eV, where ε is 1.9 + 6.5i across c and −2.4 + 8.0i along c.", "The remaining notes are on the crystal's structure and ground state.", "The crystal's relaxation began in space group C2 with 5 atoms in the primitive cell, and ended within 0.03 Å of the higher symmetry of space group P-6m2.", "The crystal lies 12 meV per atom above another structure of this formula, one from OQMD in space group C2/m."]}, "run_times": {"this_property": ["r²SCAN single point with independent-particle optics (5 atoms, 832 k-points, 208-point k-mesh for the optics, 78 bands, k·p interpolation between the k-points): 76 s on 4 vCPUs (Intel Xeon)."]}}